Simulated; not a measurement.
{"formula": "RuAsSe", "space_group": "P2_1", "property": "band gap under pressure", "method": {"name": "r²SCAN, from cells of slightly less and more volume with the shape and atoms relaxed, at 0 K", "program": "dft", "known_error": "In our tests of r²SCAN on nine mostly stiff crystals without moments, the gap's dE/d ln V was on average 1.0 eV from the measured one and its dE/dP 7 meV per GPa, though a soft crystal's error per GPa can be many times that."}, "values": {"gap_slope_with_pressure_meV_per_GPa": 8.9, "gap_slope_with_log_volume_eV": -1.3, "least_direct_gap_slope_with_log_volume_eV": -1.01, "hydrostatic_bulk_modulus_GPa": 146}, "structure": {"cell": {"a": 6.12, "b": 6.09, "c": 6.201, "beta": 112.98}, "sites": [["Ru", "2a", 0.2243, 0, 0.4571], ["Ru", "2a", 0.2247, 0.4985, 0.9591], ["As", "2a", 0.1553, 0.1397, 0.0737], ["As", "2a", 0.3501, 0.6332, 0.3758], ["Se", "2a", 0.1603, 0.3748, 0.5672], ["Se", "2a", 0.3461, 0.8808, 0.8799]], "relaxed_in": "r²SCAN", "starting_structure": "a calculated one from the Open Quantum Materials Database"}, "ground_state": {"method": "r²SCAN", "program": "dft", "energy_above_hull_meV_per_atom": 33, "band_gap_eV": 1.05, "magnetic_order": "none"}, "notes_on_the_results": {"notes": ["With 2% less and more volume (steps of 0.02 in ln V), and the shape and atoms relaxed, the pressure changes by +3.06 and −2.78 GPa, which is a bulk modulus of 146 GPa. Each 1% of volume changes a by 0.35%, b by 0.30% and c by 0.32%, and the angles too.", "The r²SCAN gap changes by +26 meV when squeezed and by −26 meV when stretched, so dE/d ln V is −1.30 eV and dE/dP is 8.9 meV per GPa.", "The least direct gap changes by +20 meV when squeezed and by −20 meV when stretched, so its dE/d ln V is −1.01 eV and its dE/dP is 7.0 meV per GPa.", "The remaining notes are on the crystal's structure and ground state.", "The crystal lies 33 meV per atom above another structure of this formula, one from our own calculations in space group P2_1/c.", "At its size, the gap in r²SCAN is typically 20 to 40% too narrow, by our tests, and can be under half the real one."]}, "run_times": {"this_property": ["r²SCAN relaxation in a fixed cell, 7 runs (12 atoms, 180 k-points): from 25 s (4 steps) to 42 s (6 steps) on 16 vCPUs (AMD EPYC), summing to 3.7 min.", "r²SCAN single point with band energies, 3 runs (12 atoms, 48 k-points, bands at 56 k-points): 23 s each on 4 vCPUs (AMD EPYC), summing to 69 s.", "Together these used 64 vCPU-minutes."]}}